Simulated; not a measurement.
{"formula": "Ni2FePdO6", "space_group": "R3", "property": "lattice thermal conductivity", "of": {"temperature_K": 600}, "method": {"name": "the phonons' Boltzmann equation with three-phonon, four-phonon and isotope scattering but none by electrons or spins, and wave-like tunnelling between branches, on forces from r²SCAN+U", "program": "The DFT code, phono3py 4.13 and FourPhonon 1.3, with our own scripts for the force constants", "known_error": "In our test on six metals, against the lattice's part in published calculations that have the electrons' scattering, three came within 15% and three were about 2 to 4 times too high, and four carbides and nitrides that we checked for their high values were 4 to 9 times too high."}, "notes": ["Ni and Pd are ordered here on sites with like surroundings, over which a real sample may mix them at random. The conductivity is the ordered model's. Scattering by disorder is left out, so the disordered alloy's may be several times lower, above all where it mixes unlike masses.", "The conductivity is a mean over directions, for the perfect lattice as it is at 0 K, whether or not that survives to this temperature.", "The force constants were fitted to the forces in 142 randomly displaced supercells, without the long-range forces of Born charges, which need a gap.", "The forces are those of the ferrimagnetic state that was calculated, at 0 K. Heat that the spins carry is left out, and so is their scattering of phonons. That scattering would lower the lattice's part, above all where the spins are disordered.", "The strongest bonds set the cubic forces' share, which says little of a loosely held atom.", "The carriers' medians are weighted by the heat that each mode carries, and that of the free path needn't be the product of the other two. These medians follow whichever modes still carry the heat, so more scattering can raise them.", "Branches are counted from the lowest at each wavevector.", "The phonons' mesh has 1,089 wavevectors, and a listed mode's share of the heat is that of all its equivalent wavevectors together. The modes nearest Γ also stand for the longer waves that the mesh misses, so their shares, and those of the lowest frequencies, depend on the mesh.", "Tunnelling between branches is in the conductivity, and is left out of the shares of the heat and of the medians.", "An element's sites are numbered in the order in which the structure lists them.", "The heat capacity and the diffusivity too are the vibrations' alone.", "The supercells' electrons are smeared by 0.2 eV, which weakens any anomaly that comes from the Fermi surface.", "Wavevectors q are in the reciprocal axes of the conventional cell.", "The remaining notes are on the crystal's structure and ground state.", "r²SCAN+U can choose the wrong magnetic order, or give one to a crystal that really has none."], "caution": "Some of these results are doubtful; see the notes after them.", "structure": {"cell": {"a": 5.042, "c": 13.654}, "sites": [["Ni", "3a", 0, 0, 0], ["Ni", "3a", 0, 0, 0.2986], ["Fe", "3a", 0, 0, 0.5023], ["Pd", "3a", 0, 0, 0.8018], ["O", "9b", 0.003, 0.305, 0.3977], ["O", "9b", 0.0286, 0.6658, 0.5649]], "relaxed_in": "r²SCAN+U (U = 2.4 eV on Ni and 2.5 eV on Fe)", "starting_structure": "a calculated one, made by putting other elements into a structure from the Materials Project or the Crystallography Open Database and relaxing it with the learned potential PET-OMat"}, "values": {"conductivity_W_per_m_K": 6.9, "conductivity_by_axis_W_per_m_K": {"a": 6.8, "b": 6.8, "c": 6.9}, "isotopically_pure_conductivity_W_per_m_K": 6.9, "conductivity_in_100_nm_grains_W_per_m_K": 5.0, "frequency_below_which_heat_is_carried_in_100_nm_grains_cm-1": {"50%": 100, "90%": 225}, "percent_of_heat_by_the_lowest_three_branches_in_100_nm_grains": 81, "lattice_thermal_diffusivity_mm2_per_s": 1.8, "isochoric_heat_capacity_MJ_per_m3_K": 3.85, "heat_carriers": {"median_free_path_nm": 25, "median_speed_km_per_s": 3.5, "median_lifetime_ps": 6.4, "percent_of_heat_capacity_that_carries_half_the_heat": 0.79}, "frequency_below_which_heat_is_carried_cm-1": {"50%": 84, "90%": 201}, "percent_of_heat_by_frequency_cm-1": {"0 to 50": 24, "50 to 75": 22, "75 to 100": 17, "100 to 125": 15, "125 to 150": 7, "150 to 175": 4, "175 to 200": 2, "200 to 225": 3, "225 to 250": 3, "over 250": 4}, "percent_of_heat_by_branch": {"1": 24, "2": 29, "3": 32, "4": 2, "5": 1, "6": 1, "7 to 30": 9}, "modes_that_carry_the_most_heat": [{"branch": 3, "at": "q = (1/11, 0, 0)", "equivalent_wavevectors": 6, "frequency_cm-1": 49, "speed_km_per_s": 6.9, "lifetime_ps": 28, "percent_of_heat": 7.8}, {"branch": 3, "at": "q = (0, 0, 1/3)", "equivalent_wavevectors": 2, "frequency_cm-1": 53, "speed_km_per_s": 6.4, "lifetime_ps": 41, "percent_of_heat": 4.5}, {"branch": 3, "at": "q = (1/11, 0, 1/3)", "equivalent_wavevectors": 6, "frequency_cm-1": 72, "speed_km_per_s": 6.5, "lifetime_ps": 10, "percent_of_heat": 2.5}, {"branch": 3, "at": "q = (1/11, 1/11, 0)", "equivalent_wavevectors": 6, "frequency_cm-1": 84, "speed_km_per_s": 6.7, "lifetime_ps": 12, "percent_of_heat": 2.4}, {"branch": 2, "at": "q = (1/11, 0, 0)", "equivalent_wavevectors": 6, "frequency_cm-1": 27, "speed_km_per_s": 3.9, "lifetime_ps": 29, "percent_of_heat": 2.4}, {"branch": 2, "at": "q = (0, 1/11, 1/3)", "equivalent_wavevectors": 6, "frequency_cm-1": 40, "speed_km_per_s": 3.9, "lifetime_ps": 25, "percent_of_heat": 2.2}, {"branch": 3, "at": "q = (0, 1/11, 1/3)", "equivalent_wavevectors": 6, "frequency_cm-1": 71, "speed_km_per_s": 6.5, "lifetime_ps": 7.9, "percent_of_heat": 1.9}, {"branch": 1, "at": "q = (0, 1/11, 1/3)", "equivalent_wavevectors": 6, "frequency_cm-1": 36, "speed_km_per_s": 3.4, "lifetime_ps": 28, "percent_of_heat": 1.9}], "heat_capacity_weighted_anharmonic_linewidth_percent_of_frequency": 2.8, "cubic_forces_at_classical_thermal_displacements_percent_of_harmonic": 22, "four_phonon_percent_of_heat_carrying_phonons_scattering": 4, "tunnelling_percent_of_conductivity": 7}, "ground_state": {"method": "r²SCAN+U", "program": "dft", "energy_above_hull_meV_per_atom": 55, "magnetic_order": "ferrimagnetic", "kind_of_order_is_decided_in_this_method": false}, "notes_on_the_results": {"notes": ["In r²SCAN+U the crystal has no gap, or one of under 0.1 eV. Heat that electrons carry, which is most of a good metal's, is left out, and so is their scattering of phonons. In our test, InAs, InSb and black phosphorus, whose calculated gaps are under 0.1 eV, came within 13% of their measured conductivities. Cu, TiC and θ-TaN came within 15% of the lattice's part in published calculations that have that scattering, but W was 4 times as high. Al was about 2 to 3.5 times as high as published even without it. TiN, HfN, TaC and NbC, which were checked for their high values, were 4 to 9 times as high as published lattice parts.", "The conductivity would be 4% higher without four-phonon scattering, and unchanged in the relaxation-time approximation.", "Our own correction for the longest sound waves, which phono3py's mesh samples poorly, gives 12% of the conductivity.", "The grains' walls are taken to scatter every phonon. The conductivity in grains includes 0.47 W/(m K) of tunnelling, which was calculated again with the walls' scattering added to the modes' widths.", "Tunnelling isn't calculated again for the mean values without four-phonon scattering and with one isotope of each element, but is held at 0.47 W/(m K).", "By the fitted force constants, the lowest optical mode at Γ is 181 cm⁻¹, moving the atoms mostly along c, with 44% of its kinetic energy on Fe, 30% on Ni (18% on Ni2 and 12% on Ni1) and 21% on Pd; and the lowest mode of the waves that double the cell, at q = (0, 0, 3/2), is 117 cm⁻¹, moving the atoms mostly perpendicular to c, with 45% of its kinetic energy on Pd, 28% on Fe and 23% on O (13% on O2). A mode can be low because its atoms are heavy, so these shares needn't show which atom is held most loosely.", "A separate calculation of its harmonic spectrum, by frozen waves, found no imaginary mode at its own wavevectors.", "The remaining notes are on the crystal's structure and ground state.", "The magnetic order is undecided, since the lowest states are too close to rank with confidence.", "Against the structure on which the magnetic orders were first compared, the lowest one's relaxation shifts atoms by up to 0.08 Å.", "The Fe ions lie on a symmetry axis and, by a rough count from the net moment, may have their d level partly filled, and no run started from a Jahn–Teller distortion that alternates from ion to ion. So r²SCAN+U could have missed a gap that needs such a distortion, or an order of the orbitals or charges.", "The crystal comes out as a metal with its U, which suits insulators: a U favours moments, and an order of charges or orbitals that would open a gap can be missed."]}, "run_times": {"this_property": ["Drawing of randomly displaced supercells: 2 s on 4 vCPUs (AMD EPYC).", "r²SCAN+U single point, 146 runs (spin-polarised): from 23 s (30 atoms, 60 k-points) to 2.8 min (50 atoms, 98 k-points) on 16 vCPUs, summing to 2.6 h.", "phono3py and FourPhonon, phonon Boltzmann transport with three-phonon scattering and randomly sampled four-phonon processes, after a fit of force constants to given forces (10 atoms, 1,089 three-phonon q-points): 4.4 min on 16 vCPUs (AMD EPYC).", "Together these used 43 vCPU-hours."]}}